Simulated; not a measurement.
{"material": "amorphous SiO₂/largely crystalline HfO₂ with an oxide layer of B", "family": "dipole layers between amorphous silica and largely crystalline hafnia", "design": {"dopant": "B", "codopant": null, "share": 50}, "added_cations_1e14_per_cm2": {"B": 7.26}, "method": "Learned potentials made this structure. NEP89 quenched the two films, and PET-MAD relaxed them, and then, with every mass set to 25 u, melted the middle of the stack at 5000 K, held it at 3200 K for 4.5 ps, cooled it to 1400 K in 9 ps and then to 100 K, and relaxed it. r²SCAN at 500 eV (PAW, Γ point, dipole correction) then relaxed it for up to 12 steps, towards 0.12 eV/Å. Atoms tagged 0 stayed where the potentials put them, and those tagged 2 moved as one body. A threshold shift is the vacuum step of a blank, which is the same stack with a layer of HfO₂, less this stack's.", "check_against_measurements": "This method missed its check: for six elements, differences between mean shifts were 0.32 V off, where 0.25 was allowed and predicting no change gives 0.44. That supports a large change's direction, and not its size. The other quantities are unchecked. No measured shift was compared for B.", "limits": "There is no silicon channel, gate metal or fixed charge, and the layer was put at the interface by hand. The potentials have no explicit long-range electrostatics. PET-MAD's energies favour large dipoles more than r²SCAN's do, so it probably exaggerates differences between layers. The slab's free faces can set its gap.", "note": "This is one small glass. Its step scatters by about 0.8 V from glass to glass, so only the mean of many is a prediction. A state's shares are as the DFT code divides it among the atoms, and another division would give other shares.", "caution": "Some of these results are doubtful; see the notes after them.", "zero_of_the_shifts": "The blank only adds HfO₂ to HfO₂, which should shift nothing, yet its vacuum step lies 0.26 ± 0.05 V from that of the stack with no layer, for an unknown cause. So the zero of these shifts is unsure by about that much, and those from the blank were mostly more negative than the measured ones. This layer's mean shift is negative from the blank and positive from the stack with no layer, so the calculation doesn't show which way it moves a threshold.", "threshold_shift_of_all_cells_V": {"mean": -0.07, "standard_error": 0.08, "cells": 127, "mean_from_the_stack_with_no_layer": 0.189}, "r2SCAN": {"vacuum_step_hafnia_less_silica_eV": -1.322, "slab_gap_eV": 3.943, "highest_filled_state_shares": {"Si": 0.0, "O": 0.95, "Hf": 0.05, "B": 0.0}, "lowest_empty_state_shares": {"Si": 0.0, "O": 0.45, "Hf": 0.55, "B": 0.0}, "threshold_shift_V": -0.158, "largest_force_left_eV_per_angstrom": 0.074, "dopants": {"B": {"effective_coordination_number": 2.95, "oxygen_bond_angstrom": 1.369, "share_of_its_oxygens_on_Si": 0.27, "share_of_its_oxygens_on_Hf": 0.68}}, "Si_O_Si_bridges": 45, "oxygens_on_one_Si": 6, "O_O_bonds": 0}, "structure_from_the_learned_potentials": {"cell_angstrom": [10.5, 10.5, 29.0], "elements": "Si O Si O O O O O O Si O O Si O O O Si O O O Si O O O Si O O O O O Si O Si Si Si Si Si Si O O O O O Si Si O O O Si O O Si O Si Si O O Si O Si O O O O Si O O O O O Si O O Hf O O O O O O O O Hf Hf O Hf O O Hf O O O O O O O O O Hf Hf Hf Hf Hf Hf Hf O Hf O O O O O Hf Hf Hf Hf O O O Hf O O O Hf O O O Hf O O O O O Hf Hf O O O O Hf O Hf O O O O B O O O B B O B O O B O B B O O B O", "tags": "00101001100001000111111100000101000011100011011011010110011001000110111021122122111211212121211222121211122111121121221122221122221212211212122111111111111111111111", "positions_angstrom": [[4.132, 8.754, 6.125], [2.688, 8.373, 5.423], [0.08, 8.938, 12.13], [7.721, 10.191, 6.486], [9.7, 8.88, 13.517], [3.812, 10.216, 6.733], [1.936, 1.716, 6.244], [4.201, 3.338, 10.351], [2.46, 5.68, 17.148], [5.612, 3.394, 6.837], [0.353, 2.418, 8.333], [10.269, 0.332, 6.84], [8.254, 7.881, 8.661], [9.485, 2.453, 10.525], [8.756, 3.938, 8.096], [3.432, 5.638, 8.543], [9.342, 2.672, 8.927], [1.928, 2.386, 10.805], [0.628, 5.603, 12.474], [6.608, 2.333, 10.672], [3.164, 8.216, 11.876], [6.557, 4.928, 10.403], [8.234, 1.156, 12.405], [1.348, 6.077, 9.963], [0.407, 1.832, 6.795], [3.043, 1.366, 8.513], [9.001, 9.326, 8.643], [4.945, 4.82, 6.414], [0.233, 7.231, 5.745], [10.156, 7.688, 11.193], [9.237, 6.753, 6.183], [3.198, 7.889, 10.261], [8.638, 3.799, 6.469], [2.546, 6.866, 9.168], [3.883, 5.871, 6.988], [1.753, 7.31, 6.271], [0.152, 6.142, 11.031], [6.844, 1.952, 12.231], [4.049, 0.762, 10.69], [9.83, 2.774, 5.968], [2.514, 5.866, 6.093], [5.71, 3.415, 8.441], [0.273, 1.97, 12.758], [1.809, 2.386, 12.443], [7.04, 8.724, 6.267], [6.947, 3.335, 13.04], [1.681, 8.71, 12.347], [8.46, 1.379, 8.449], [5.78, 3.556, 10.014], [10.236, 10.34, 11.376], [4.424, 7.41, 7.013], [7.818, 5.844, 10.89], [5.634, 8.903, 5.463], [6.915, 4.856, 13.545], [9.689, 1.346, 11.723], [9.16, 6.843, 7.806], [8.917, 5.226, 5.756], [3.288, 2.005, 9.997], [7.737, 7.264, 10.079], [3.354, 1.25, 6.945], [6.888, 8.104, 7.789], [9.333, 5.314, 10.556], [7.098, 3.296, 6.172], [4.581, 2.198, 6.433], [8.854, 0.055, 7.599], [1.972, 0.805, 17.21], [0.614, 8.199, 15.273], [1.863, 7.658, 7.89], [7.761, 5.84, 12.535], [3.668, 6.857, 12.597], [4.174, 0.512, 12.282], [8.114, 7.74, 5.52], [9.181, 1.503, 23.522], [0.392, 4.523, 16.499], [5.332, 9.094, 17.965], [6.372, 1.501, 23.573], [9.182, 5.005, 23.52], [3.171, 8.647, 19.906], [1.442, 3.252, 21.761], [3.938, 8.502, 23.523], [7.399, 8.985, 19.879], [4.532, 2.676, 15.053], [9.083, 10.372, 19.393], [10.476, 10.25, 23.149], [2.412, 8.208, 17.634], [3.742, 3.025, 19.509], [3.932, 1.508, 23.518], [7.925, 4.779, 19.784], [7.81, 1.503, 22.05], [3.657, 5.964, 14.785], [3.973, 6.751, 21.564], [3.394, 2.719, 17.548], [9.188, 8.504, 23.523], [5.923, 1.267, 16.388], [7.53, 7.061, 17.262], [3.929, 5.006, 23.524], [6.371, 5.001, 23.574], [3.967, 3.259, 21.564], [3.719, 4.23, 15.946], [5.226, 6.752, 23.149], [2.281, 7.326, 15.792], [2.561, 5.003, 22.048], [6.6, 1.862, 18.143], [6.532, 5.307, 18.324], [5.378, 9.561, 19.859], [6.692, 3.252, 21.76], [10.479, 6.752, 23.145], [5.144, 6.566, 18.993], [3.565, 8.601, 15.112], [5.89, 9.096, 15.19], [7.667, 3.621, 17.264], [9.218, 3.251, 21.566], [3.235, 6.705, 18.959], [6.894, 9.054, 16.839], [7.809, 5.003, 22.049], [1.943, 10.016, 18.727], [9.221, 10.251, 21.565], [1.123, 5.003, 23.571], [0.186, 4.128, 18.409], [9.371, 3.246, 19.502], [1.122, 1.501, 23.577], [6.378, 8.504, 23.575], [6.696, 10.251, 21.757], [5.222, 3.253, 23.147], [5.238, 4.904, 16.859], [5.26, 0.924, 19.318], [6.697, 6.754, 21.763], [5.229, 10.251, 23.148], [1.446, 10.253, 21.761], [3.972, 10.249, 21.566], [7.849, 1.688, 19.836], [9.222, 6.754, 21.563], [7.419, 4.768, 15.099], [2.565, 8.504, 22.049], [2.558, 1.503, 22.05], [2.642, 1.364, 19.914], [2.852, 4.871, 19.838], [1.448, 6.754, 21.755], [5.634, 3.49, 19.007], [10.472, 3.251, 23.149], [9.39, 3.541, 15.647], [7.814, 8.503, 22.05], [1.129, 8.501, 23.572], [0.177, 9.3, 18.977], [2.045, 3.821, 13.193], [1.724, 2.983, 16.067], [4.274, 6.13, 13.581], [4.155, 9.392, 12.377], [7.916, 0.109, 17.694], [5.415, 5.426, 13.384], [4.927, 1.438, 15.457], [2.287, 2.083, 16.941], [2.915, 1.313, 12.948], [9.903, 8.422, 14.789], [8.771, 8.175, 15.65], [9.68, 6.153, 16.655], [1.275, 4.944, 13.473], [1.202, 5.419, 14.757], [4.574, 9.492, 15.11], [8.148, 3.941, 15.956], [10.272, 1.464, 19.29], [5.624, 1.05, 12.771], [8.728, 7.047, 16.53], [4.253, 0.326, 15.016]]}, "structure_after_r2SCAN": {"cell_angstrom": [10.5, 10.5, 29.0], "elements": "Si O Si O O O O O O Si O O Si O O O Si O O O Si O O O Si O O O O O Si O Si Si Si Si Si Si O O O O O Si Si O O O Si O O Si O Si Si O O Si O Si O O O O Si O O O O O Si O O Hf O O O O O O O O Hf Hf O Hf O O Hf O O O O O O O O O Hf Hf Hf Hf Hf Hf Hf O Hf O O O O O Hf Hf Hf Hf O O O Hf O O O Hf O O O Hf O O O O O Hf Hf O O O O Hf O Hf O O O O B O O O B B O B O O B O B B O O B O", "tags": "00101001100001000111111100000101000011100011011011010110011001000110111021122122111211212121211222121211122111121121221122221122221212211212122111111111111111111111", "positions_angstrom": [[4.132, 8.754, 6.125], [2.688, 8.373, 5.423], [0.114, 8.933, 12.064], [7.721, 10.191, 6.486], [9.693, 8.869, 13.419], [3.812, 10.216, 6.733], [1.936, 1.716, 6.244], [4.197, 3.358, 10.352], [2.431, 5.678, 17.021], [5.612, 3.394, 6.837], [0.353, 2.418, 8.333], [10.269, 0.332, 6.84], [8.254, 7.881, 8.661], [9.49, 2.466, 10.523], [8.756, 3.938, 8.096], [3.432, 5.638, 8.543], [9.342, 2.672, 8.927], [1.917, 2.409, 10.776], [0.585, 5.601, 12.425], [6.618, 2.348, 10.653], [3.204, 8.224, 11.834], [6.544, 4.941, 10.403], [8.248, 1.1, 12.343], [1.363, 6.057, 9.953], [0.407, 1.832, 6.795], [3.043, 1.366, 8.513], [9.001, 9.326, 8.643], [4.945, 4.82, 6.414], [0.233, 7.231, 5.745], [10.179, 7.706, 11.102], [9.237, 6.753, 6.183], [3.199, 7.918, 10.221], [8.638, 3.799, 6.469], [2.546, 6.866, 9.168], [3.883, 5.871, 6.988], [1.753, 7.31, 6.271], [0.138, 6.147, 10.979], [6.877, 1.94, 12.198], [4.057, 0.791, 10.677], [9.83, 2.774, 5.968], [2.514, 5.866, 6.093], [5.71, 3.415, 8.441], [0.266, 2.002, 12.743], [1.798, 2.412, 12.408], [7.04, 8.724, 6.267], [7.041, 3.309, 13.025], [1.703, 8.642, 12.329], [8.46, 1.379, 8.449], [5.774, 3.566, 10.01], [10.324, 10.362, 11.341], [4.424, 7.41, 7.013], [7.809, 5.852, 10.876], [5.634, 8.903, 5.463], [6.956, 4.83, 13.521], [9.712, 1.342, 11.698], [9.16, 6.843, 7.806], [8.917, 5.226, 5.756], [3.287, 2.024, 9.986], [7.729, 7.275, 10.079], [3.354, 1.25, 6.945], [6.888, 8.104, 7.789], [9.317, 5.321, 10.512], [7.098, 3.296, 6.172], [4.581, 2.198, 6.433], [8.854, 0.055, 7.599], [1.932, 0.801, 17.006], [0.587, 8.245, 15.205], [1.863, 7.658, 7.89], [7.775, 5.843, 12.52], [3.814, 6.867, 12.476], [4.176, 0.54, 12.268], [8.114, 7.74, 5.52], [9.096, 1.508, 23.326], [0.42, 4.585, 16.458], [5.262, 9.127, 17.784], [6.287, 1.506, 23.376], [9.097, 5.011, 23.323], [3.129, 8.674, 19.727], [1.357, 3.257, 21.564], [3.852, 8.507, 23.327], [7.318, 9.003, 19.674], [4.491, 2.685, 14.85], [9.018, 10.398, 19.199], [10.391, 10.255, 22.952], [2.358, 8.214, 17.486], [3.688, 3.019, 19.32], [3.847, 1.513, 23.322], [7.817, 4.826, 19.635], [7.724, 1.508, 21.853], [3.65, 6.006, 14.667], [3.888, 6.756, 21.367], [3.37, 2.702, 17.359], [9.103, 8.509, 23.326], [5.908, 1.319, 16.192], [7.472, 7.04, 17.111], [3.844, 5.011, 23.327], [6.286, 5.006, 23.377], [3.882, 3.264, 21.367], [3.679, 4.224, 15.755], [5.141, 6.757, 22.952], [2.257, 7.357, 15.66], [2.476, 5.009, 21.851], [6.532, 1.862, 17.978], [6.454, 5.312, 18.153], [5.292, 9.586, 19.683], [6.607, 3.258, 21.563], [10.394, 6.758, 22.948], [5.049, 6.562, 18.772], [3.544, 8.617, 14.973], [5.874, 9.104, 15.039], [7.728, 3.591, 17.222], [9.133, 3.256, 21.369], [3.15, 6.707, 18.836], [6.848, 9.048, 16.7], [7.724, 5.008, 21.852], [1.904, 10.033, 18.538], [9.136, 10.256, 21.368], [1.037, 5.008, 23.374], [0.162, 4.214, 18.362], [9.249, 3.287, 19.284], [1.037, 1.506, 23.38], [6.293, 8.509, 23.378], [6.61, 10.257, 21.56], [5.136, 3.258, 22.95], [5.231, 4.833, 16.654], [5.163, 0.942, 19.131], [6.612, 6.759, 21.566], [5.144, 10.256, 22.951], [1.36, 10.258, 21.564], [3.887, 10.254, 21.37], [7.748, 1.669, 19.677], [9.137, 6.759, 21.366], [7.474, 4.76, 15.069], [2.479, 8.509, 21.853], [2.473, 1.508, 21.853], [2.561, 1.362, 19.713], [2.797, 4.858, 19.661], [1.363, 6.759, 21.558], [5.576, 3.498, 18.832], [10.387, 3.256, 22.953], [9.452, 3.547, 15.61], [7.728, 8.508, 21.854], [1.044, 8.506, 23.376], [0.137, 9.343, 18.828], [2.05, 3.854, 13.148], [1.676, 3.009, 15.926], [4.328, 6.126, 13.496], [4.159, 9.422, 12.34], [7.852, 0.12, 17.506], [5.438, 5.347, 13.369], [4.904, 1.461, 15.274], [2.252, 2.078, 16.758], [2.895, 1.333, 12.903], [9.879, 8.438, 14.701], [8.742, 8.184, 15.543], [9.656, 6.175, 16.563], [1.262, 4.968, 13.41], [1.212, 5.466, 14.683], [4.559, 9.5, 14.966], [8.21, 3.93, 15.911], [10.149, 1.519, 19.024], [5.634, 1.075, 12.746], [8.688, 7.053, 16.414], [4.23, 0.332, 14.867]]}, "notes_on_the_results": {"known_limit": "The melt's height was fixed by an assumed volume for each oxide, mostly near its crystal's, so the added thickness largely repeats that input, and says little about which volumes suit a glass. Also, the blank's own HfO₂ opens about two Si–O–Si bridges a cell, and leaves about four more oxygens on one Si, so a gain in bridges against the blank needn't mean that a layer makes any. "}, "run_times": ["melt and quench of 2 cells with the learned potential PET-MAD, 64 runs (164 atoms): 2,351 to 4,803 s each on 4 vCPUs (AMD EPYC, Intel Xeon).", "r²SCAN relaxation, 128 runs (164 atoms): 96 to 655 s each on 16 vCPUs (AMD EPYC, Intel Xeon).", "HSE06 single point, 4 runs (164 atoms): 414 to 902 s each on 16 vCPUs (AMD EPYC, Intel Xeon)."]}